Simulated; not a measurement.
{"formula": "Rh4PdPt2", "space_group": "R-3m", "property": "magnetic moments under pressure", "method": {"name": "r²SCAN, from cells of slightly less and more volume with the shape and atoms relaxed, at 0 K", "program": "dft", "known_error": "In our tests of r²SCAN on three strongly magnetic metals, the net moment's fall with pressure was within 12% of the measured one in two of them, but three times too small in YFe₂, and in 29 crystals whose d ln m/d ln V was 1 or more, another meta-GGA found no magnetic order in half, and typically differed by a factor of two in the rest."}, "notes": ["The values leave out spin–orbit coupling.", "The remaining notes are on the crystal's structure and ground state.", "The magnetic orders were compared without spin–orbit coupling, which is strong on Rh, and can change which is lowest."], "caution": "The crystal's structure or ground state is in some doubt; see the notes after the results.", "structure": {"cell": {"a": 2.728, "c": 46.787}, "sites": [["Rh", "6c", 0, 0, 0.1439], ["Rh", "6c", 0, 0, 0.2857], ["Pd", "3a", 0, 0, 0], ["Pt", "6c", 0, 0, 0.429]], "relaxed_in": "r²SCAN", "starting_structure": "a calculated one from the Alexandria database"}, "values": {"log_moment_slope_with_log_volume": 20.2, "hydrostatic_bulk_modulus_GPa": 242}, "ground_state": {"method": "r²SCAN", "program": "dft", "energy_above_hull_meV_per_atom": 50, "magnetic_order": "ferromagnetic", "kind_of_order_is_decided_in_this_method": false}, "notes_on_the_results": {"notes": ["With 2% less and more volume (steps of 0.02 in ln V), and the shape and atoms relaxed, in the same magnetic order, the pressure changes by +5.19 and −4.51 GPa, which is a bulk modulus of 242 GPa. Each 1% of volume changes a by 0.31% and c by 0.38%.", "The integral of the spin density's size, which is 0.28 μB per atom, changes by −39.55% when squeezed and by +41.14% when stretched, so d ln m/d ln V is 20.17. The net moment changes by −0.275 and +0.274 μB per formula unit.", "The remaining notes are on the crystal's structure and ground state.", "The magnetic order is undecided, since the lowest states are too close to rank with confidence. DFT often gives a metal weak moments that the real one lacks, so this one's may not be real."]}, "run_times": {"this_property": ["r²SCAN relaxation in a fixed cell, 6 runs (7 atoms, 1,323 k-points, spin-polarised): from 20 s (2 steps) to 40 s (3 steps) on 16 vCPUs (Intel Xeon), summing to 3.0 min."]}}